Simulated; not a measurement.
{"formula": "YRhSi3", "space_group": "Cmmm", "property": "relaxed structure and formation energy", "method": {"name": "r²SCAN", "program": "dft", "known_error": "On alloys and other crystals with few anions or none in our tests, it missed measured formation enthalpies by 0.05 eV per atom and volumes by 1.5% on average. Its competing phases and elements may have used any of our builds. Put on one zero, their energies agreed within 0.13 meV per atom in nine of ten, but about one magnetic run in fifty ended in another state."}, "notes": ["A learned potential took the relaxation's first steps, and DFT finished it. No distortion of lower symmetry was looked for, except any that an order of spins or orbitals brings, so the crystal may be unstable against one.", "The hull is built from a list of measured and predicted phases of these elements, in the same method. Most of those were relaxed by a learned potential and then loosely by DFT, which in a few left the potential's cell as it was.", "In our tests the cohesive energies of 22 transition metals missed by 0.4 eV per atom on average, and a compound carries its elements' errors in proportion.", "The states at the Fermi level are averaged over about 0.1 eV.", "A label such as Si1 counts that element's sites, in the structure's order.", "The formation energy is relative to hcp Y (ferromagnetic in r²SCAN, unlike the real metal; the moments lower that metal by about 40 meV per Y atom), fcc Rh and diamond Si."], "values": {"formation_energy_eV_per_atom": -0.773, "energy_above_hull_meV_per_atom": 43, "cohesive_energy_eV_per_atom": 5.49, "band_gap_eV": 0.0, "states_at_fermi_level_per_eV_per_atom": 0.43, "unenhanced_sommerfeld_coefficient_mJ_per_K2_per_mol_of_atoms": 1.02, "density_g_per_cm3": 5.19, "volume_Å3_per_atom": 17.67, "magnetic_order": "none", "dimensions_of_bonding": 3, "is_polar": false, "nearest_neighbours_Å": {"Si–Si": 2.33, "Rh–Si": 2.34, "Y–Si": 3.04}, "neighbours": {"Y": "10 Si at 3.04 to 3.24 Å and 4 Rh at 3.15 Å", "Rh": "5 Si (2 at 2.34, 1 at 2.35 and 2 at 2.36 Å) and 4 Y at 3.15 Å", "Si1": "1 Si at 2.33 Å, 2 Rh at 2.36 Å and 2 Y at 3.23 Å [4 more Si at 2.86 Å]", "Si2": "1 Si at 2.33 Å, 2 Rh at 2.34 Å and 2 Y at 3.24 Å [4 more Si at 2.86 Å]", "Si3": "1 Rh at 2.35 Å, 2 Si at 2.44 Å and 6 Y (4 at 3.04 and 2 at 3.15 Å)"}, "shortest_distances_of_other_pairs_Å": {"Y–Y": 3.98}, "lowest_mixture_of_other_formulas": [{"formula": "Y5Rh4Si14", "space_group": "P2_1/c", "share_of_atoms": 0.657, "formation_energy_eV_per_atom": -0.796, "structure_is_by_analogy": true}, {"formula": "Y2Rh3Si5", "space_group": "C2/c", "share_of_atoms": 0.286, "formation_energy_eV_per_atom": -1.026, "structure_is_from": "the Materials Project"}, {"formula": "Si", "share_of_atoms": 0.057}], "energy_above_that_mixture_meV_per_atom": 43}, "structure": {"cell": {"a": 4.026, "b": 21.622, "c": 4.061}, "sites": [["Y", "4i", 0, 0.1707, 0], ["Rh", "4j", 0, 0.3905, 0.5], ["Si", "4i", 0, 0.4461, 0], ["Si", "4j", 0, 0.0539, 0.5], ["Si", "4j", 0, 0.2819, 0.5]], "relaxed_in": "r²SCAN", "before_relaxation": {"source": "a calculated one from the Alexandria database", "space_group": "Cmmm", "cell": {"a": 4.013, "b": 21.788, "c": 4.079}, "sites": [["Y", "4i", 0, 0.1712, 0], ["Rh", "4j", 0, 0.3903, 0.5], ["Si", "4i", 0, 0.4465, 0], ["Si", "4j", 0, 0.0535, 0.5], ["Si", "4j", 0, 0.2818, 0.5]]}}, "notes_on_the_results": {"notes": ["Another structure of this formula, one built by analogy with a form of TbRhSi₃, in space group I4mm, lies 29 meV per atom below the crystal. That structure has a formation energy of −0.802 eV per atom and 16.8 Å³ per atom, and is listed with 5 atoms in its primitive cell. On its own mesh of k-points, that structure's gap is zero in r²SCAN.", "No lower state came from starting with parallel or opposed spins."]}, "run_times": {"relaxation_and_ground_state": ["The learned potential PET-MAD, first guess at the structure, which DFT may not use (10 atoms): 10 s on 4 vCPUs (Intel Xeon).", "r²SCAN single point, 10 runs (10 atoms): from 13 s (243 k-points, light settings) to 45 s (243 k-points, spin-polarised, light settings) on 4 vCPUs (Intel Xeon), summing to 3.9 min.", "r²SCAN single point, 4 runs (20 atoms, spin-polarised, light settings): from 6 s (135 k-points) to 24 s (144 k-points) on 16 vCPUs, summing to 59 s.", "r²SCAN relaxation, 2 runs (10 atoms): 4 s (243 k-points, 6 steps) and 20 s (560 k-points, 4 steps) on 16 vCPUs.", "r²SCAN single point with band energies (10 atoms, 240 k-points, bands at 254 k-points): 14 s on 16 vCPUs (Intel Xeon).", "Together these used 42 vCPU-minutes."]}}